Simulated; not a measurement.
{"formula": "RbLiSnO2", "space_group": "C2/m", "property": "Mössbauer parameters", "of": {"nucleus": "119Sn"}, "method": {"name": "r²SCAN+rVV10", "program": "dft", "known_error": "In our tests its isomer shifts missed 27 measured ones by 0.12 mm/s on average, and its splittings were typically a quarter off, and too large for tin(II)."}, "notes": ["The parameters are for atoms at rest. Velocities are for the γ ray of 23.87 keV. The splitting has the sign of eQVzz, for the excited level's tabulated quadrupole moment Q of −132 mb (Stone, IAEA, INDC(NDS)-0833, 2021).", "The isomer shift is against CaSnO₃ or SnO₂, from the density at the nucleus by a straight line that is fitted to the measured shifts of 27 sites. How well it ranks similar crystals hasn't been tested.", "Spin–orbit coupling is left out, which can move the gradients at and beside Sn. In our tests it moved some heavy elements' by next to nothing, and Bi's in Bi₂Se₃ by over half.", "The remaining notes are on the crystal's structure and ground state.", "The gap in r²SCAN+rVV10 is typically 20 to 30% too narrow, by our tests."], "structure": {"cell": {"a": 14.32, "b": 3.36, "c": 9.834, "beta": 129.39}, "sites": [["Rb", "4i", 0.0014, 0, 0.1925], ["Li", "4i", 0.2549, 0, 0.9232], ["Sn", "4i", 0.2993, 0, 0.3407], ["O", "4i", 0.32, 0, 0.7974], ["O", "4i", 0.3276, 0, 0.1638]], "relaxed_in": "r²SCAN+rVV10", "starting_structure": "a calculated one, made by putting other elements into a structure from the Materials Project or the Crystallography Open Database and relaxing it with the learned potential PET-OMat"}, "values": {"sites": {"Sn": {"isomer_shift_mm_per_s": 2.3, "quadrupole_splitting_mm_per_s": 2.45, "Vzz_1e21_V_per_m2": -29.5, "asymmetry": 0.12, "Vzz_axis": "at 34° to its shortest bond (to O)"}}}, "ground_state": {"method": "r²SCAN+rVV10", "program": "dft", "energy_above_hull_meV_per_atom": 53, "magnetic_order": "none"}, "notes_on_the_results": {"notes": ["By Löwdin's projections, Sn's valence shell holds 1.49 s and 1.76 p electrons, of which the p orbital along the axis of Vzz holds 0.82 electrons, and the two across it 0.47 each on average. These counts move charge from anions to cations, so they compare only between sites with like neighbours, and to about 0.03 electron. In our tests such counts followed large changes of a gradient, but not always those of about 10%. In a few test crystals an s electron was worth about +3.6 mm/s of shift, and a p electron −0.4."]}, "run_times": {"this_property": ["r²SCAN+rVV10 single point with electric field gradients (10 atoms, 216 k-points): 8 s on 16 vCPUs (Intel Xeon).", "r²SCAN+rVV10 single point (10 atoms, 216 k-points): 12 s on 16 vCPUs (Intel Xeon).", "Together these used 5.3 vCPU-minutes."]}}